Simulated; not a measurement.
{"formula": "BaWO4", "space_group": "I4_1/a", "property": "the gap in a hybrid that is tuned to an exact condition in this crystal", "method": {"name": "an optimally tuned hybrid, starting from the crystal as relaxed in r²SCAN", "program": "Our DFT code; Quantum ESPRESSO 7.5 and the patched development version 8.0dev_s227 for the tuning; Wannier90 4.0.3", "run_in": "an optimally tuned hybrid with spin–orbit coupling", "in_general": "It is a PBE-based variant of Wing et al.'s hybrid (arXiv:2012.03278). Exact exchange has a share 1/ε∞ at long range. At short range it is tuned until removing an electron from a valence Wannier function costs its level's depth. Elements beyond Ni bring spin–orbit coupling. On 16 simple solids' measured cells, ours missed measured gaps by 0.13 eV on average, 0.4 at worst, allowing for omitted zero-point motion. Quantum ESPRESSO gives the energies, Wannier90 the function, pydefect the images' term and our DFT code the bands. Our own scripts find the share and the function's level and spread, and take spin–orbit coupling and off-mesh edges from a simpler hybrid.", "caveats": ["With r²SCAN's permittivity in place of a hybrid's, this version's gaps lay 0.1 eV under the published method's on average in 16 solids, and 0.3 eV under at most."]}, "notes": ["The crystal as relaxed in r²SCAN was calculated, with no atom moved, in a hybrid based on PBE whose share of exact exchange changes smoothly with the distance between electrons, from one value to another, and is half-way at 1.3 Å. That distance, set by a range parameter of 0.2 per bohr, is held fixed. Quantum ESPRESSO and Wannier90 tuned the share, and our DFT code gave the bands.", "The share at short range was tuned on a Wannier function of the topmost isolated valence bands (12 per formula unit), the one whose mean level was highest in a first trial. Its centre is at O, and its spread is 1.11 Å².", "None of the solids behind this hybrid's stated error has an element beyond Ba, so its error here may be larger.", "This is the gap of a rigid lattice. Zero-point motion narrows MgO's by 0.5 eV and LiF's by 1.2 (Miglio et al., arXiv:2011.12765; Engel et al., arXiv:2205.04265)."], "values": {"band_gap_by_the_optimally_tuned_hybrid_in_eV": 7.36, "excess_of_the_least_direct_gap_over_the_band_gap_by_the_optimally_tuned_hybrid_in_eV": 0.06, "tuned_share_of_exact_exchange_at_short_range_in_%": 25.6, "spread_of_the_Wannier_function_that_it's_tuned_on_in_Å²": 1.11}, "structure": {"origin_choice": 2, "cell": {"a": 5.644, "c": 12.687}, "sites": [["Ba", "4a", 0, 0.25, 0.125], ["W", "4b", 0, 0.25, 0.625], ["O", "16f", 0.125, 0.0196, 0.7036]], "relaxed_in": "r²SCAN", "starting_structure": "a calculated one from the Materials Project"}, "notes_on_the_results": {"notes": ["At long range the share is 30.6%, the inverse of the electronic permittivity, which by perturbation theory in r²SCAN is 3.27, the mean of the principal values 3.27, 3.27 and 3.27.", "In exact theory, taking an electron out of the highest filled level costs just that level's depth. A solid's bands are too spread out to show whether a hybrid obeys this, so it is asked of the function. In a cell of 60 atoms, with 0.63 eV added for the hole's periodic images, taking the electron out cost 0.03 eV more than the depth at a share of 25%, and 0.26 eV less than the depth at a share of 32%. A straight line through those gives the tuned share, 25.6%. An error of a tenth in the images' term would move that by 1.5 points.", "Band gap in the tuned hybrid, with spin–orbit coupling: 7.36 eV, indirect, from Γ to the zone-boundary point k = (0, 0, 1). The least direct gap is 7.42 eV, at Γ. Without the coupling the band gap is 7.41 eV. Here k is in the reciprocal axes of the conventional cell."]}, "run_times": {"this_calculation": ["Our DFT code, r²SCAN DFPT permittivity and Born charges with their ground state (12 atoms, 4×4×4 k-mesh): 54 s on 16 vCPUs (Intel Xeon).", "pydefect, image-charge correction: 2 s on 4 vCPUs (AMD EPYC).", "Our DFT code, PBE-based global hybrid single point with band energies (12 atoms, 32 k-points, bands at 5 k-points): 36 s on 16 vCPUs (AMD EPYC).", "Our DFT code, range-separated hybrid single point (12 atoms, 32 k-points): 14 s on 16 vCPUs (AMD EPYC).", "Our DFT code, r²SCAN+SOC single point with band energies (12 atoms, 32 k-points, with a search for the band edges over many further k-points): 49 s on 16 vCPUs (AMD EPYC).", "Our DFT code, PBE-based global hybrid+SOC single point (12 atoms, 32 k-points): 70 s on 16 vCPUs (AMD EPYC)."]}}